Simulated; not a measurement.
{"formula": "BaY2Se4", "space_group": "Pnma", "property": "shifts of the vibrations at Γ with pressure", "method": {"name": "harmonic modes at Γ, from force constants by displacements in r²SCAN+rVV10, in cells with 2% less and more volume, with the shape and atoms relaxed", "program": "The DFT code, with our own scripts for the modes and their slopes", "known_error": "In our tests on 14 insulators without moments, half of 62 measured slopes, all under 10 cm⁻¹ per GPa, were met within 0.4, and nine in ten within 1.1."}, "notes": ["A Grüneisen parameter is −d ln ν/d ln V, and a slope is that times the frequency over the bulk modulus, both at zero pressure and 0 K.", "Under 50 cm⁻¹ neither a Grüneisen parameter nor a slope counts as a value, since a small error in the forces can change them much.", "In our tests, two codes' Grüneisen parameters differed by up to 0.15 for lines above 170 cm⁻¹, and mostly by up to 0.4 for those from 90 to 150, and none under 90 was compared. For a line near 90 cm⁻¹ that pressure softens fast, they were −5.9 and −4.4.", "Polar modes are taken at their transverse frequencies.", "The remaining notes are on the crystal's structure and ground state.", "The gap in r²SCAN+rVV10 is typically 20 to 30% too narrow, by our tests."], "values": {"highest_mode_slope_cm-1_per_GPa": 3.7, "highest_mode_gruneisen_parameter": 0.9, "least_gruneisen_parameter_of_modes_from_50_cm-1": -0.1, "modes": [{"frequency_cm-1": 40, "symmetry": "Ag", "allowed_in": "Raman", "gruneisen_parameter": null, "slope_cm-1_per_GPa": null, "kinetic_energy_and_motion": "Se 48%, Y 30%, Ba 22%"}, {"frequency_cm-1": 45, "symmetry": "B3u", "allowed_in": "infrared", "gruneisen_parameter": null, "slope_cm-1_per_GPa": null, "kinetic_energy_and_motion": "Se 49%, Y 29%, Ba 22%"}, {"frequency_cm-1": 46, "symmetry": "Au", "allowed_in": "neither Raman nor infrared", "gruneisen_parameter": null, "slope_cm-1_per_GPa": null, "kinetic_energy_and_motion": "Se 50%, Y 36%"}, {"frequency_cm-1": 49, "symmetry": "B1u", "allowed_in": "infrared", "gruneisen_parameter": null, "slope_cm-1_per_GPa": null, "kinetic_energy_and_motion": "Se 46%, Y 31%, Ba 23%"}, {"frequency_cm-1": 52, "symmetry": "B3u", "allowed_in": "infrared", "gruneisen_parameter": 0.0, "slope_cm-1_per_GPa": 0.0, "kinetic_energy_and_motion": "Se 53%, Y 27%, Ba 20%"}, {"frequency_cm-1": 53, "symmetry": "B1g", "allowed_in": "Raman", "gruneisen_parameter": 0.6, "slope_cm-1_per_GPa": 0.6, "kinetic_energy_and_motion": "Se 37%, Ba 37%, Y 26%"}, {"frequency_cm-1": 54, "symmetry": "Au", "allowed_in": "neither Raman nor infrared", "gruneisen_parameter": 2.1, "slope_cm-1_per_GPa": 2.0, "kinetic_energy_and_motion": "Se 49%, Y 47%"}, {"frequency_cm-1": 61, "symmetry": "B2u", "allowed_in": "infrared", "gruneisen_parameter": 1.1, "slope_cm-1_per_GPa": 1.2, "kinetic_energy_and_motion": "Y 51%, Se 49%"}, {"frequency_cm-1": 62, "symmetry": "B2g", "allowed_in": "Raman", "gruneisen_parameter": -0.1, "slope_cm-1_per_GPa": -0.1, "kinetic_energy_and_motion": "Ba 45%, Se 31%, Y 24%"}, {"frequency_cm-1": 63, "symmetry": "B3g", "allowed_in": "Raman", "gruneisen_parameter": 1.3, "slope_cm-1_per_GPa": 1.4, "kinetic_energy_and_motion": "Ba 55%, Se 28%, Y 17%"}, {"frequency_cm-1": 64, "symmetry": "Ag", "allowed_in": "Raman", "gruneisen_parameter": 1.0, "slope_cm-1_per_GPa": 1.2, "kinetic_energy_and_motion": "Ba 61%, Se 30%"}, {"frequency_cm-1": 69, "symmetry": "B3g", "allowed_in": "Raman", "gruneisen_parameter": 0.8, "slope_cm-1_per_GPa": 1.0, "kinetic_energy_and_motion": "Y 54%, Se 46%"}, {"frequency_cm-1": 70, "symmetry": "B1u", "allowed_in": "infrared", "gruneisen_parameter": 1.1, "slope_cm-1_per_GPa": 1.3, "kinetic_energy_and_motion": "Se 37%, Ba 32%, Y 31%"}, {"frequency_cm-1": 70, "symmetry": "B1g", "allowed_in": "Raman", "gruneisen_parameter": 0.8, "slope_cm-1_per_GPa": 1.0, "kinetic_energy_and_motion": "Se 44%, Y 39%, Ba 18%"}, {"frequency_cm-1": 73, "symmetry": "Au", "allowed_in": "neither Raman nor infrared", "gruneisen_parameter": 2.1, "slope_cm-1_per_GPa": 2.7, "kinetic_energy_and_motion": "Ba 72%, Se 17%"}, {"frequency_cm-1": 73, "symmetry": "B2g", "allowed_in": "Raman", "gruneisen_parameter": 0.6, "slope_cm-1_per_GPa": 0.8, "kinetic_energy_and_motion": "Ba 39%, Se 37%, Y 24%"}, {"frequency_cm-1": 76, "symmetry": "Ag", "allowed_in": "Raman", "gruneisen_parameter": 1.2, "slope_cm-1_per_GPa": 1.7, "kinetic_energy_and_motion": "Ba 44%, Se 29%, Y 26%"}, {"frequency_cm-1": 77, "symmetry": "B2g", "allowed_in": "Raman", "gruneisen_parameter": 2.1, "slope_cm-1_per_GPa": 2.9, "kinetic_energy_and_motion": "Se 80%"}, {"frequency_cm-1": 78, "symmetry": "B3g", "allowed_in": "Raman", "gruneisen_parameter": 1.4, "slope_cm-1_per_GPa": 2.0, "kinetic_energy_and_motion": "Ba 36%, Y 33%, Se 31%"}, {"frequency_cm-1": 83, "symmetry": "B2u", "allowed_in": "infrared", "gruneisen_parameter": 2.6, "slope_cm-1_per_GPa": 3.8, "kinetic_energy_and_motion": "Ba 73%, Y 18%"}, {"frequency_cm-1": 84, "symmetry": "B1g", "allowed_in": "Raman", "gruneisen_parameter": 2.0, "slope_cm-1_per_GPa": 3.0, "kinetic_energy_and_motion": "Y 40%, Ba 39%, Se 21%"}, {"frequency_cm-1": 89, "symmetry": "B1u", "allowed_in": "infrared", "gruneisen_parameter": 1.1, "slope_cm-1_per_GPa": 1.7, "kinetic_energy_and_motion": "Se 69%, Y 26%"}, {"frequency_cm-1": 90, "symmetry": "B3u", "allowed_in": "infrared", "gruneisen_parameter": 1.8, "slope_cm-1_per_GPa": 2.8, "kinetic_energy_and_motion": "Se 41%, Ba 38%, Y 20%"}, {"frequency_cm-1": 92, "symmetry": "B1u", "allowed_in": "infrared", "gruneisen_parameter": 2.0, "slope_cm-1_per_GPa": 3.3, "kinetic_energy_and_motion": "Se 87%"}, {"frequency_cm-1": 97, "symmetry": "Ag", "allowed_in": "Raman", "gruneisen_parameter": 1.7, "slope_cm-1_per_GPa": 2.9, "kinetic_energy_and_motion": "Se 75%, Y 18%"}, {"frequency_cm-1": 100, "symmetry": "B3u", "allowed_in": "infrared", "gruneisen_parameter": 1.1, "slope_cm-1_per_GPa": 2.0, "kinetic_energy_and_motion": "Se 89%"}, {"frequency_cm-1": 101, "symmetry": "B2g", "allowed_in": "Raman", "gruneisen_parameter": 1.5, "slope_cm-1_per_GPa": 2.7, "kinetic_energy_and_motion": "Se 47%, Ba 30%, Y 24%"}, {"frequency_cm-1": 103, "symmetry": "B1u", "allowed_in": "infrared", "gruneisen_parameter": 1.6, "slope_cm-1_per_GPa": 2.9, "kinetic_energy_and_motion": "Ba 68%, Se 23%"}, {"frequency_cm-1": 103, "symmetry": "B3u", "allowed_in": "infrared", "gruneisen_parameter": 2.3, "slope_cm-1_per_GPa": 4.1, "kinetic_energy_and_motion": "Ba 57%, Se 30%"}, {"frequency_cm-1": 103, "symmetry": "B2g", "allowed_in": "Raman", "gruneisen_parameter": 1.1, "slope_cm-1_per_GPa": 2.0, "kinetic_energy_and_motion": "Se 53%, Ba 29%, Y 18%"}, {"frequency_cm-1": 109, "symmetry": "Ag", "allowed_in": "Raman", "gruneisen_parameter": 1.8, "slope_cm-1_per_GPa": 3.5, "kinetic_energy_and_motion": "Se 69%, Ba 27%"}, {"frequency_cm-1": 116, "symmetry": "B2g", "allowed_in": "Raman", "gruneisen_parameter": 1.4, "slope_cm-1_per_GPa": 2.8, "kinetic_energy_and_motion": "Se 47%, Ba 35%, Y 18%"}, {"frequency_cm-1": 117, "symmetry": "Ag", "allowed_in": "Raman", "gruneisen_parameter": 1.0, "slope_cm-1_per_GPa": 2.0, "kinetic_energy_and_motion": "Se 63%, Y 30%"}, {"frequency_cm-1": 118, "symmetry": "B1u", "allowed_in": "infrared", "gruneisen_parameter": 2.1, "slope_cm-1_per_GPa": 4.5, "kinetic_energy_and_motion": "Se 49%, Ba 37%"}, {"frequency_cm-1": 119, "symmetry": "B3u", "allowed_in": "infrared", "gruneisen_parameter": 2.1, "slope_cm-1_per_GPa": 4.5, "kinetic_energy_and_motion": "Se 51%, Ba 33%, Y 16%"}, {"frequency_cm-1": 122, "symmetry": "Ag", "allowed_in": "Raman", "gruneisen_parameter": 0.7, "slope_cm-1_per_GPa": 1.5, "kinetic_energy_and_motion": "Se 59%, Y 25%, Ba 16%"}, {"frequency_cm-1": 128, "symmetry": "B2u", "allowed_in": "infrared", "gruneisen_parameter": 1.6, "slope_cm-1_per_GPa": 3.8, "kinetic_energy_and_motion": "Se 99%"}, {"frequency_cm-1": 129, "symmetry": "B3u", "allowed_in": "infrared", "gruneisen_parameter": 1.7, "slope_cm-1_per_GPa": 3.9, "kinetic_energy_and_motion": "Se 81%, Y 18%"}, {"frequency_cm-1": 129, "symmetry": "B1u", "allowed_in": "infrared", "gruneisen_parameter": 1.9, "slope_cm-1_per_GPa": 4.2, "kinetic_energy_and_motion": "Se 85%"}, {"frequency_cm-1": 130, "symmetry": "Au", "allowed_in": "neither Raman nor infrared", "gruneisen_parameter": 1.7, "slope_cm-1_per_GPa": 4.0, "kinetic_energy_and_motion": "Se 95%"}, {"frequency_cm-1": 132, "symmetry": "B2g", "allowed_in": "Raman", "gruneisen_parameter": 0.8, "slope_cm-1_per_GPa": 2.0, "kinetic_energy_and_motion": "Se 73%, Y 26%"}, {"frequency_cm-1": 133, "symmetry": "B1g", "allowed_in": "Raman", "gruneisen_parameter": 1.8, "slope_cm-1_per_GPa": 4.2, "kinetic_energy_and_motion": "Se 96%"}, {"frequency_cm-1": 134, "symmetry": "B2u", "allowed_in": "infrared", "gruneisen_parameter": 1.5, "slope_cm-1_per_GPa": 3.6, "kinetic_energy_and_motion": "Se 96%"}, {"frequency_cm-1": 134, "symmetry": "B3g", "allowed_in": "Raman", "gruneisen_parameter": 1.6, "slope_cm-1_per_GPa": 3.8, "kinetic_energy_and_motion": "Se 98%"}, {"frequency_cm-1": 135, "symmetry": "Au", "allowed_in": "neither Raman nor infrared", "gruneisen_parameter": 1.6, "slope_cm-1_per_GPa": 3.7, "kinetic_energy_and_motion": "Se 92%"}, {"frequency_cm-1": 138, "symmetry": "B2g", "allowed_in": "Raman", "gruneisen_parameter": 1.0, "slope_cm-1_per_GPa": 2.5, "kinetic_energy_and_motion": "Se 94%"}, {"frequency_cm-1": 138, "symmetry": "B3g", "allowed_in": "Raman", "gruneisen_parameter": 1.6, "slope_cm-1_per_GPa": 4.0, "kinetic_energy_and_motion": "Se 87%"}, {"frequency_cm-1": 138, "symmetry": "B1g", "allowed_in": "Raman", "gruneisen_parameter": 1.3, "slope_cm-1_per_GPa": 3.2, "kinetic_energy_and_motion": "Se 96%"}, {"frequency_cm-1": 138, "symmetry": "Ag", "allowed_in": "Raman", "gruneisen_parameter": 1.1, "slope_cm-1_per_GPa": 2.8, "kinetic_energy_and_motion": "Se 88%"}, {"frequency_cm-1": 150, "symmetry": "B3u", "allowed_in": "infrared", "gruneisen_parameter": 1.1, "slope_cm-1_per_GPa": 2.9, "kinetic_energy_and_motion": "Se 85%; stretches Y–Se"}, {"frequency_cm-1": 150, "symmetry": "Au", "allowed_in": "neither Raman nor infrared", "gruneisen_parameter": 2.1, "slope_cm-1_per_GPa": 5.7, "kinetic_energy_and_motion": "Y 50%, Se 50%; stretches Y–Se"}, {"frequency_cm-1": 151, "symmetry": "B2u", "allowed_in": "infrared", "gruneisen_parameter": 2.1, "slope_cm-1_per_GPa": 5.6, "kinetic_energy_and_motion": "Se 49%, Y 48%; stretches Y–Se"}, {"frequency_cm-1": 152, "symmetry": "B1g", "allowed_in": "Raman", "gruneisen_parameter": 2.1, "slope_cm-1_per_GPa": 5.6, "kinetic_energy_and_motion": "Se 55%, Y 44%; stretches Y–Se"}, {"frequency_cm-1": 152, "symmetry": "B3g", "allowed_in": "Raman", "gruneisen_parameter": 2.1, "slope_cm-1_per_GPa": 5.6, "kinetic_energy_and_motion": "Se 60%, Y 39%; stretches Y–Se"}, {"frequency_cm-1": 153, "symmetry": "B2g", "allowed_in": "Raman", "gruneisen_parameter": 1.3, "slope_cm-1_per_GPa": 3.6, "kinetic_energy_and_motion": "Se 69%, Y 31%; stretches Y–Se"}, {"frequency_cm-1": 157, "symmetry": "Ag", "allowed_in": "Raman", "gruneisen_parameter": 1.6, "slope_cm-1_per_GPa": 4.6, "kinetic_energy_and_motion": "Se 67%, Y 29%"}, {"frequency_cm-1": 159, "symmetry": "B1u", "allowed_in": "infrared", "gruneisen_parameter": 0.9, "slope_cm-1_per_GPa": 2.6, "kinetic_energy_and_motion": "Se 74%, Y 25%; stretches Y–Se"}, {"frequency_cm-1": 159, "symmetry": "Au", "allowed_in": "neither Raman nor infrared", "gruneisen_parameter": 1.7, "slope_cm-1_per_GPa": 4.7, "kinetic_energy_and_motion": "Y 52%, Se 47%; stretches Y–Se"}, {"frequency_cm-1": 159, "symmetry": "B2u", "allowed_in": "infrared", "gruneisen_parameter": 1.7, "slope_cm-1_per_GPa": 4.8, "kinetic_energy_and_motion": "Y 52%, Se 48%; stretches Y–Se"}, {"frequency_cm-1": 160, "symmetry": "B3g", "allowed_in": "Raman", "gruneisen_parameter": 1.7, "slope_cm-1_per_GPa": 4.8, "kinetic_energy_and_motion": "Se 50%, Y 50%; stretches Y–Se"}, {"frequency_cm-1": 160, "symmetry": "B1g", "allowed_in": "Raman", "gruneisen_parameter": 1.8, "slope_cm-1_per_GPa": 5.0, "kinetic_energy_and_motion": "Se 52%, Y 48%; stretches Y–Se"}, {"frequency_cm-1": 161, "symmetry": "B2g", "allowed_in": "Raman", "gruneisen_parameter": 1.4, "slope_cm-1_per_GPa": 4.1, "kinetic_energy_and_motion": "Se 70%, Y 26%"}, {"frequency_cm-1": 166, "symmetry": "Ag", "allowed_in": "Raman", "gruneisen_parameter": 1.6, "slope_cm-1_per_GPa": 4.6, "kinetic_energy_and_motion": "Y 51%, Se 48%; stretches Y–Se"}, {"frequency_cm-1": 168, "symmetry": "B3u", "allowed_in": "infrared", "gruneisen_parameter": 1.6, "slope_cm-1_per_GPa": 4.9, "kinetic_energy_and_motion": "Se 62%, Y 38%; stretches Y–Se"}, {"frequency_cm-1": 170, "symmetry": "B1u", "allowed_in": "infrared", "gruneisen_parameter": 1.88, "slope_cm-1_per_GPa": 5.7, "kinetic_energy_and_motion": "Se 59%, Y 41%; stretches Y–Se"}, {"frequency_cm-1": 172, "symmetry": "Ag", "allowed_in": "Raman", "gruneisen_parameter": 1.28, "slope_cm-1_per_GPa": 3.9, "kinetic_energy_and_motion": "Se 77%, Y 22%; stretches Y–Se"}, {"frequency_cm-1": 178, "symmetry": "Ag", "allowed_in": "Raman", "gruneisen_parameter": 1.56, "slope_cm-1_per_GPa": 4.9, "kinetic_energy_and_motion": "Se 70%, Y 28%; stretches Y–Se"}, {"frequency_cm-1": 179, "symmetry": "B1u", "allowed_in": "infrared", "gruneisen_parameter": 1.39, "slope_cm-1_per_GPa": 4.4, "kinetic_energy_and_motion": "Se 62%, Y 38%; stretches Y–Se"}, {"frequency_cm-1": 180, "symmetry": "B3u", "allowed_in": "infrared", "gruneisen_parameter": 1.51, "slope_cm-1_per_GPa": 4.8, "kinetic_energy_and_motion": "Se 56%, Y 44%; stretches Y–Se"}, {"frequency_cm-1": 183, "symmetry": "B1u", "allowed_in": "infrared", "gruneisen_parameter": 1.39, "slope_cm-1_per_GPa": 4.5, "kinetic_energy_and_motion": "Se 73%, Y 26%; stretches Y–Se"}, {"frequency_cm-1": 189, "symmetry": "B2g", "allowed_in": "Raman", "gruneisen_parameter": 1.35, "slope_cm-1_per_GPa": 4.5, "kinetic_energy_and_motion": "Y 58%, Se 40%; stretches Y–Se"}, {"frequency_cm-1": 196, "symmetry": "B3u", "allowed_in": "infrared", "gruneisen_parameter": 1.29, "slope_cm-1_per_GPa": 4.5, "kinetic_energy_and_motion": "Se 78%, Y 22%; stretches Y–Se"}, {"frequency_cm-1": 196, "symmetry": "B2g", "allowed_in": "Raman", "gruneisen_parameter": 1.46, "slope_cm-1_per_GPa": 5.1, "kinetic_energy_and_motion": "Se 62%, Y 34%; stretches Y–Se"}, {"frequency_cm-1": 206, "symmetry": "B3u", "allowed_in": "infrared", "gruneisen_parameter": 0.91, "slope_cm-1_per_GPa": 3.3, "kinetic_energy_and_motion": "Y 62%, Se 35%; stretches Y–Se"}, {"frequency_cm-1": 208, "symmetry": "Ag", "allowed_in": "Raman", "gruneisen_parameter": 1.15, "slope_cm-1_per_GPa": 4.2, "kinetic_energy_and_motion": "Y 76%, Se 22%; stretches Y–Se"}, {"frequency_cm-1": 210, "symmetry": "B2g", "allowed_in": "Raman", "gruneisen_parameter": 1.18, "slope_cm-1_per_GPa": 4.4, "kinetic_energy_and_motion": "Se 49%, Y 48%; stretches Y–Se"}, {"frequency_cm-1": 210, "symmetry": "B1u", "allowed_in": "infrared", "gruneisen_parameter": 0.77, "slope_cm-1_per_GPa": 2.9, "kinetic_energy_and_motion": "Y 57%, Se 40%; stretches Y–Se"}, {"frequency_cm-1": 221, "symmetry": "Ag", "allowed_in": "Raman", "gruneisen_parameter": 1.27, "slope_cm-1_per_GPa": 5.0, "kinetic_energy_and_motion": "Se 55%, Y 43%; stretches Y–Se"}, {"frequency_cm-1": 226, "symmetry": "B1u", "allowed_in": "infrared", "gruneisen_parameter": 0.97, "slope_cm-1_per_GPa": 3.9, "kinetic_energy_and_motion": "Y 54%, Se 45%; stretches Y–Se"}, {"frequency_cm-1": 230, "symmetry": "B2g", "allowed_in": "Raman", "gruneisen_parameter": 1.11, "slope_cm-1_per_GPa": 4.5, "kinetic_energy_and_motion": "Y 50%, Se 48%; stretches Y–Se"}, {"frequency_cm-1": 230, "symmetry": "B3u", "allowed_in": "infrared", "gruneisen_parameter": 0.9, "slope_cm-1_per_GPa": 3.7, "kinetic_energy_and_motion": "Y 58%, Se 41%; stretches Y–Se"}], "bulk_modulus_GPa": 56, "percent_change_of_axes_for_1_percent_of_volume": {"a": 0.42, "b": 0.3, "c": 0.28}}, "structure": {"cell": {"a": 12.729, "b": 4.182, "c": 15.1}, "sites": [["Ba", "4c", 0.2408, 0.25, 0.1645], ["Y", "4c", 0.0648, 0.25, 0.3915], ["Y", "4c", 0.0795, 0.25, 0.9003], ["Se", "4c", 0.0855, 0.25, 0.5773], ["Se", "4c", 0.2935, 0.25, 0.8363], ["Se", "4c", 0.3733, 0.25, 0.5253], ["Se", "4c", 0.4762, 0.25, 0.2832]], "relaxed_in": "r²SCAN+rVV10", "starting_structure": "a calculated one from the Materials Project"}, "ground_state": {"method": "r²SCAN+rVV10", "program": "dft", "energy_above_hull_meV_per_atom": 0, "magnetic_order": "none"}, "notes_on_the_results": {"notes": ["A separate calculation of its harmonic spectrum, by frozen waves, found no imaginary mode at its own wavevectors."]}, "run_times": {"this_property": ["r²SCAN+rVV10 relaxation in a fixed cell, 6 runs (28 atoms, 60 k-points): from 27 s (3 steps) to 47 s (5 steps) on 16 vCPUs (AMD EPYC), summing to 3.8 min.", "r²SCAN+rVV10 finite-difference Γ-point phonons with their ground state, 3 runs (28 atoms, 24 k-points): 3.2 to 8.3 min each on 16 vCPUs, summing to 15 min.", "Together these used 5.0 vCPU-hours."]}}